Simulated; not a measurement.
{"material": "AuAl₂", "family": "alloyed compounds of solder joints and wire bonds", "design": {"compound": "AuAl2", "pad_additive": "none", "pad_percent": 20, "solder_additive": "none", "solder_percent": 50}, "formula": "AuAl2", "started_from": "a measured structure of the plain compound (Wyckoff, Crystal Structures, volume 1, 1963; Crystallography Open Database 9008999)", "space_group_of_that_start": "Fm-3m", "method": "r²SCAN, at 0 K, with the cell and atoms relaxed and without spin–orbit coupling", "check_against_measurements": {"summary": "For plain compounds the change of volume passed its check against diffraction, where differences between two missed by 1.6 percentage points (root mean square, 106 crystals), or 2.1 for those of Fe and Co (19). So did an additive's effect on it in alloys without Fe or Co, missing by 0.8 in 10 series. The heat was compared with calorimetry on 52 crystals, and on 11 additions, whose effects it missed by 3.7 kJ for each mole of atoms, against a bar of 2.5, and the energy above rivals is unchecked.", "properties": {"change of volume": {"bar": "missed, with an error in an additive's effect of 1.01 percentage points in alloys with Fe or Co, the only ones that missed, against a bar of 1 and 1.7 for predicting no change", "least_change_taken_as_resolved": "2.2 percentage points"}, "heat of reaction": {"bar": "missed, with an error in a change of 11 kJ for each mole of atoms, against a bar of 8 and 27 for predicting no change", "least_change_taken_as_resolved": "11.1 kJ/mol of atoms"}}}, "warnings": "The compound is in the lowest of the ordered structures that were tried, which isn't always the one that is known, and it may form only when hot or under pressure. Most measured compounds of Cu, Ni, Fe and Co give out more heat than is calculated, so a positive heat needn't mean that one doesn't form. The rivals are the elements and a list of binary compounds, calculated in the same way, with no solid solutions or ternary compounds. Phonons aren't tested.", "volume_change_on_forming_from_the_solid_elements_percent": 9.94, "heat_of_formation_kJ_per_mole_of_atoms": -46.64, "energy_above_its_rivals_kJ_per_mole_of_atoms": -20.61, "rivals_lowest_mixture_by_shares_of_the_atoms": {"Al": 0.333, "AuAl": 0.667}, "largest_move_of_an_atom_on_relaxing_angstrom": 0.0, "largest_strain_of_the_cells_shape_percent": 0.0, "passes_the_test_of_stability": true, "test_of_stability": "On relaxing, no atom moves by over 0.6 Å and the cell's shape strains by at most 12%. The crystal also lies at most 5 kJ for each mole of atoms above its rivals, or, if the compound without additives already lies above its own rivals, at most 5 kJ more than that.", "volume_cubic_angstrom_per_atom": 18.089, "density_g_per_cm3": 7.678, "structure_before_relaxing": {"cell_angstrom": [[0.0, 3.0, 3.0], [3.0, 0.0, 3.0], [3.0, 3.0, 0.0]], "symbols": ["Au", "Al", "Al"], "fractional_positions": [[0.0, 0.0, -0.0], [0.25, 0.25, 0.25], [0.75, 0.75, 0.75]]}, "structure_after_relaxing": {"cell_angstrom": [[0.0, 3.0049, 3.0049], [3.0049, 0.0, 3.0049], [3.0049, 3.0049, 0.0]], "symbols": ["Au", "Al", "Al"], "fractional_positions": [[0.0, 0.0, -0.0], [0.25, 0.25, 0.25], [0.75, 0.75, 0.75]]}, "unused_percentage": "Where the design's additive is \"none\", nothing is added, and the percentage beside it has no effect.", "run_times": ["r²SCAN relaxation of the cell, 2 runs (3 atoms): 5 s each on 4 vCPUs (AMD EPYC).", "r²SCAN bands in the DFT code (3 atoms): 2 s on 16 vCPUs (AMD EPYC)."]}